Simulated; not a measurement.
{"formula": "KNa2IrN2", "space_group": "Pnnm", "property": "band gap", "method": {"name": "HSE06, without phonons or spin–orbit coupling, but for the values that name the coupling", "program": "dft", "known_error": "In our tests on nine compounds of Pd, Pt or Ir without moments, none an oxide, fluoride or chloride, HSE06 missed the measured gap by 0.3 eV on average, either way."}, "notes": ["If this gap lies between the filled and the empty d levels of Ir, excitations within that shell can absorb light far below it.", "HSE06's band edges were sought on its k-mesh, at points where the ground state's bands lie at or near their edges, and where its own levels pointed to a narrower gap. So a place that symmetry doesn't fix is usually taken from those bands, and is only rough.", "The change that spin–orbit coupling makes to the gap is from HSE06 made self-consistent with it.", "Coordinates of k are in the reciprocal axes of the conventional cell."], "structure": {"cell": {"a": 5.56, "b": 9.611, "c": 4.383}, "sites": [["K", "2a", 0, 0, 0], ["Na", "4g", 0.4332, 0.2214, 0], ["Ir", "2c", 0, 0.5, 0], ["N", "4g", 0.2178, 0.6351, 0]], "relaxed_in": "r²SCAN", "starting_structure": "a calculated one from the Alexandria database"}, "values": {"band_gap_eV": 3.33, "gap_type": "indirect", "valence_top_at": "zone-boundary point k = (0, 0, 0.5)", "conduction_bottom_at": "near k = (0.28, 0, 0.37)", "least_direct_gap_eV": 3.48, "least_direct_gap_at": "near k = (0.3, 0, 0.47)", "band_gap_with_spin_orbit_eV": 3.28, "least_direct_gap_with_spin_orbit_eV": 3.4}, "ground_state": {"method": "r²SCAN", "program": "dft", "energy_above_hull_meV_per_atom": 14, "band_gap_eV": 2.54, "band_gap_with_spin_orbit_eV": 2.36, "magnetic_order": "none"}, "run_times": {"this_property": ["HSE06 single point with band energies, 2 runs (12 atoms): 12 s (18 k-points, bands at 5 k-points) and 17 s (48 k-points, bands at 3 k-points) on 16 vCPUs (Intel Xeon).", "HSE06+SOC single point with band energies (12 atoms, 18 k-points, bands at 5 k-points): 28 s on 16 vCPUs (AMD EPYC).", "Together these used 15 vCPU-minutes."]}}